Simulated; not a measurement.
{"formula": "CrPS4", "space_group": "C2/m", "property": "infrared spectrum", "method": {"name": "r²SCAN+rVV10, from the harmonic vibrations at Γ and the Born charges, with those charges from Berry phases, and with the electronic permittivity in PBEsol+U (U = 2.8 eV on Cr)", "program": "dft", "known_error": "In our tests of r²SCAN on 200 measured infrared and Raman lines of 41 crystals, half of the frequencies were within 1.6% and nine in ten within 7%, soft ones worst, but no intensity was compared with a measurement; none of those tests was on a magnet."}, "notes": ["By symmetry, the optical modes are 10Ag + 8Bg, seen in Raman spectra alone; and 6Au + 9Bu, seen in infrared spectra alone.", "Only a few kinds of bond are examined in naming a mode's motion, so it may also stretch others.", "The lines are at their harmonic, transverse frequencies. Stability away from Γ wasn't calculated. Intensities are areas, averaged over directions and for a mole of the formula as it's written. A relative one has the largest as 100, and is null where symmetry forbids the line. Brackets give the direction of the field that is absorbed. Only the main shares of the kinetic energy are given.", "The remaining notes are on the crystal's structure and ground state.", "Without a U, the gap in r²SCAN+rVV10 of a compound with moments on an open d shell can be several times too narrow.", "r²SCAN+rVV10 can choose the wrong magnetic order, or give one to a crystal that really has none."], "caution": "Some of these results are doubtful; see the notes after them.", "structure": {"cell": {"a": 10.878, "b": 7.267, "c": 6.15, "beta": 92.06}, "sites": [["Cr", "4g", 0, 0.2453, 0], ["P", "4i", 0.2024, 0, 0.8359], ["S", "4i", 0.1294, 0, 0.1457], ["S", "4i", 0.3935, 0, 0.8097], ["S", "8j", 0.1343, 0.2335, 0.7013]], "relaxed_in": "r²SCAN+rVV10", "starting_structure": "a measured one from the Crystallography Open Database"}, "values": {"infrared_active_lines": 15, "strongest_line_cm-1": 503, "its_intensity_km_per_mol": 662, "total_intensity_km_per_mol": 1944, "highest_polar_longitudinal_frequency_cm-1": 618, "lines": [{"frequency_cm-1": 88, "symmetry": "Bg", "relative_intensity": null, "raman_active": true, "kinetic_energy": "S 85%", "motion": "turns PS₄ groups"}, {"frequency_cm-1": 117, "symmetry": "Bg", "relative_intensity": null, "raman_active": true, "kinetic_energy": "S 60%, P 23%, Cr 17%", "motion": "shifts PS₄ groups"}, {"frequency_cm-1": 120, "symmetry": "Ag", "relative_intensity": null, "raman_active": true, "kinetic_energy": "S 76%, P 24%", "motion": "shifts PS₄ groups"}, {"frequency_cm-1": 135, "symmetry": "Au (∥ b)", "relative_intensity": 0, "raman_active": false, "kinetic_energy": "S 93%", "motion": "turns PS₄ groups"}, {"frequency_cm-1": 155, "symmetry": "Bg", "relative_intensity": null, "raman_active": true, "kinetic_energy": "S 58%, Cr 41%"}, {"frequency_cm-1": 173, "symmetry": "Ag", "relative_intensity": null, "raman_active": true, "kinetic_energy": "S 64%, P 30%", "motion": "shifts PS₄ groups"}, {"frequency_cm-1": 185, "symmetry": "Bu (⊥ b)", "relative_intensity": 4, "raman_active": false, "kinetic_energy": "S 62%, Cr 30%"}, {"frequency_cm-1": 189, "symmetry": "Ag", "relative_intensity": null, "raman_active": true, "kinetic_energy": "S 58%, Cr 36%"}, {"frequency_cm-1": 210, "symmetry": "Au (∥ b)", "relative_intensity": 4, "raman_active": false, "kinetic_energy": "S 51%, Cr 31%, P 18%"}, {"frequency_cm-1": 211, "symmetry": "Bu (⊥ b)", "relative_intensity": 6, "raman_active": false, "kinetic_energy": "S 94%", "motion": "turns PS₄ groups"}, {"frequency_cm-1": 217, "symmetry": "Ag", "relative_intensity": null, "raman_active": true, "kinetic_energy": "S 89%", "motion": "turns PS₄ groups"}, {"frequency_cm-1": 219, "symmetry": "Bu (⊥ b)", "relative_intensity": 1, "raman_active": false, "kinetic_energy": "S 76%, P 20%", "motion": "bends PS₄ groups"}, {"frequency_cm-1": 231, "symmetry": "Bg", "relative_intensity": null, "raman_active": true, "kinetic_energy": "Cr 54%, S 34%"}, {"frequency_cm-1": 245, "symmetry": "Au (∥ b)", "relative_intensity": 0, "raman_active": false, "kinetic_energy": "S 91%", "motion": "turns PS₄ groups"}, {"frequency_cm-1": 256, "symmetry": "Bg", "relative_intensity": null, "raman_active": true, "kinetic_energy": "S 95%", "motion": "turns PS₄ groups"}, {"frequency_cm-1": 268, "symmetry": "Ag", "relative_intensity": null, "raman_active": true, "kinetic_energy": "S 67%, Cr 27%", "motion": "stretches Cr–S"}, {"frequency_cm-1": 272, "symmetry": "Bu (⊥ b)", "relative_intensity": 4, "raman_active": false, "kinetic_energy": "S 75%, P 17%", "motion": "bends PS₄ groups"}, {"frequency_cm-1": 295, "symmetry": "Bg", "relative_intensity": null, "raman_active": true, "kinetic_energy": "S 72%, Cr 24%", "motion": "bends PS₄ groups"}, {"frequency_cm-1": 301, "symmetry": "Au (∥ b)", "relative_intensity": 3, "raman_active": false, "kinetic_energy": "S 98%", "motion": "bends PS₄ groups"}, {"frequency_cm-1": 301, "symmetry": "Ag", "relative_intensity": null, "raman_active": true, "kinetic_energy": "S 80%, Cr 19%", "motion": "stretches Cr–S"}, {"frequency_cm-1": 312, "symmetry": "Bu (⊥ b)", "relative_intensity": 15, "raman_active": false, "kinetic_energy": "Cr 53%, S 45%", "motion": "stretches Cr–S"}, {"frequency_cm-1": 317, "symmetry": "Au (∥ b)", "relative_intensity": 32, "raman_active": false, "kinetic_energy": "S 66%, Cr 32%", "motion": "stretches Cr–S"}, {"frequency_cm-1": 324, "symmetry": "Ag", "relative_intensity": null, "raman_active": true, "kinetic_energy": "S 85%", "motion": "bends PS₄ groups"}, {"frequency_cm-1": 344, "symmetry": "Bg", "relative_intensity": null, "raman_active": true, "kinetic_energy": "S 58%, Cr 42%", "motion": "stretches Cr–S"}, {"frequency_cm-1": 347, "symmetry": "Bu (⊥ b)", "relative_intensity": 27, "raman_active": false, "kinetic_energy": "S 51%, Cr 47%", "motion": "stretches Cr–S"}, {"frequency_cm-1": 405, "symmetry": "Bu (⊥ b)", "relative_intensity": 26, "raman_active": false, "kinetic_energy": "S 90%", "motion": "stretches P–S"}, {"frequency_cm-1": 409, "symmetry": "Ag", "relative_intensity": null, "raman_active": true, "kinetic_energy": "S 94%", "motion": "stretches P–S"}, {"frequency_cm-1": 503, "symmetry": "Bu (⊥ b)", "relative_intensity": 100, "raman_active": false, "kinetic_energy": "P 58%, S 40%", "motion": "stretches P–S antisymmetrically"}, {"frequency_cm-1": 513, "symmetry": "Ag", "relative_intensity": null, "raman_active": true, "kinetic_energy": "P 57%, S 40%", "motion": "stretches P–S antisymmetrically"}, {"frequency_cm-1": 541, "symmetry": "Ag", "relative_intensity": null, "raman_active": true, "kinetic_energy": "P 53%, S 46%", "motion": "stretches P–S antisymmetrically"}, {"frequency_cm-1": 549, "symmetry": "Bu (⊥ b)", "relative_intensity": 11, "raman_active": false, "kinetic_energy": "P 54%, S 44%", "motion": "stretches P–S antisymmetrically"}, {"frequency_cm-1": 594, "symmetry": "Bg", "relative_intensity": null, "raman_active": true, "kinetic_energy": "P 60%, S 38%", "motion": "stretches P–S antisymmetrically"}, {"frequency_cm-1": 603, "symmetry": "Au (∥ b)", "relative_intensity": 59, "raman_active": false, "kinetic_energy": "P 61%, S 39%", "motion": "stretches P–S antisymmetrically"}]}, "measured": ["The measured highest Raman-active phonon that isn't an LO mode is about 610 cm⁻¹, at room temperature, by Raman scattering, on a single crystal (Neal et al., 2021).", "A measured frequency includes anharmonicity, which a harmonic one leaves out, and a mode that the measurement doesn't see can lie higher."], "ground_state": {"method": "r²SCAN+rVV10", "program": "dft", "energy_above_hull_meV_per_atom": 0, "magnetic_order": "antiferromagnetic"}, "notes_on_the_results": {"notes": ["HSE06 gave no electronic permittivity. The response to a field didn't converge with the k-points of our usual mesh, and no finer one was run. So PBEsol stood in for HSE06, with a U of 2.8 eV on Cr. In our tests PBEsol+U's value was 8 to 34% above HSE06's in seven magnets, and 81% in one with a narrow gap, so it doesn't compare well with another crystal's in HSE06.", "The Born charges, as means over directions and each element's atoms, are 1.96 for Cr, 2.76 for P and −1.18 for S. A line's dipole needn't follow from the mean Born charges, since their principal values run from 0.86 to 2.84 for Cr, from 0.85 to 4.63 for P and from −2.94 to −0.14 for S.", "The remaining notes are on the crystal's structure and ground state.", "The crystal's relaxation began in space group C2 with 12 atoms in the primitive cell, and ended within 0.03 Å of the higher symmetry of space group C2/m."]}, "run_times": {"this_property": ["r²SCAN+rVV10 finite-difference Γ-point phonons with their ground state (24 atoms, 50 k-points, spin-polarised): 45 min on 16 vCPUs (AMD EPYC).", "r²SCAN+rVV10 single point with Berry-phase polarisation, 22 runs (24 atoms, 108 k-points, spin-polarised): 2.1 to 4.4 min each on 16 vCPUs (AMD EPYC), summing to 80 min.", "HSE06 single point (24 atoms, 18 k-points, spin-polarised): 5.5 min on 16 vCPUs (AMD EPYC).", "HSE06 DFPT permittivity and Born charges with their ground state (24 atoms, 18 k-points, spin-polarised): 89 min on 32 vCPUs (Intel Xeon).", "PBEsol+U single point (24 atoms, 24 k-points, spin-polarised): 20 s on 4 vCPUs (Intel Xeon).", "PBEsol+U single point (24 atoms, 96 k-points, spin-polarised): 21 s on 16 vCPUs (AMD EPYC).", "PBEsol+U single point with band energies, 3 runs (24 atoms, 96 k-points, spin-polarised): from 23 s (bands at 15 k-points) to 30 s (bands at 27 k-points) on 16 vCPUs (AMD EPYC), summing to 80 s.", "PBEsol+U DFPT permittivity and Born charges with their ground state, 2 runs (24 atoms, spin-polarised): 90 s (18 k-points) and 6.0 min (50 k-points, 256-point k-mesh for the field's response in a reduced basis) on 16 vCPUs (AMD EPYC).", "Together these used 85 vCPU-hours."]}}